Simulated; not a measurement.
{"formula": "RbErO2", "space_group": "R-3m", "property": "large polarons", "method": {"name": "r²SCAN, by Fröhlich's model and Feynman's solution of it, from the band masses, the Born charges and the vibrations at Γ", "program": "our DFT code", "known_error": "In our tests on six simple semiconductors and halides, the electrons' coupling lay within 20% of the value that follows from measurements in five (listed by Devreese, arXiv:cond-mat/0004497) and was half of it in CuCl (whose measured phonon we took from memory), and holes, edges of d or f bands and compounds of Pb, Bi or Po weren't tested; none of those tests used our PAW files with 4f in the core."}, "notes": ["With 4f held in the core, the band edges are those of the other electrons, and the real crystal may have a 4f level between them.", "Masses are in electron masses, at the polar phonons' energy from each band edge, and α is the Fröhlich coupling. The model leaves out short-range forces, which can trap a carrier whatever its α.", "Here k is in the reciprocal vectors of the cell that is given.", "The remaining notes are on the crystal's structure and ground state.", "Er is calculated as trivalent, with its 4f electrons held in the core, so their moment and levels are left out. Its PAW file is pslibrary's, regenerated with an added f projector that was set by agreement with VASP.", "The gap in r²SCAN is usually too narrow, but the 4f levels that are left out, above all Pr's and Tb's, can really lie inside a wide gap, and make the real one narrower still."], "structure": {"cell": {"a": 3.435, "c": 19.481}, "sites": [["Rb", "3a", 0, 0, 0], ["Er", "3b", 0, 0, 0.5], ["O", "6c", 0, 0, 0.2247]], "relaxed_in": "r²SCAN", "starting_structure": "a measured one from the Crystallography Open Database"}, "values": {"electron_frohlich_coupling": 2.58, "electron_polaron_binding_meV": 157, "electron_polaron_mass_m_e": 0.99, "hole_frohlich_coupling": null, "hole_polaron_binding_meV": null, "hole_polaron_mass_m_e": null, "mean_longitudinal_polar_phonon_meV": 59}, "ground_state": {"method": "r²SCAN", "program": "our DFT code", "energy_above_hull_meV_per_atom": 0, "magnetic_order_without_4f_moments": "none"}, "notes_on_the_results": {"notes": ["ε∞ is 3.45 and ε₀ is 14.1, and 1/ε∞ − 1/ε₀, as a mean over directions, is 0.217. The longitudinal polar modes that screen most lie at about 62 meV.", "Electrons, at the zone-boundary point k = (0, 0.5, 1): the conductivity mass is 0.57, and α uses ⟨√m⟩² = 0.60. Summed over the polar modes, α is 2.58, and with a mean phonon of 59 meV the length √(ħ/2mω) is 10.4 Å. The polaron is bound by 157 meV, and its mass is 0.99.", "Holes, at Γ: the conductivity mass is 1.7, and α uses ⟨√m⟩² = 1.7, over 2 bands. Summed over the polar modes, α is 4.41, and with a mean phonon of 58 meV the length √(ħ/2mω) is 6.2 Å. The polaron is bound by 273 meV, and its mass is 8.2. With the band's anisotropy, the coupling is taken to add to the polaron's mass as α = 5.41 would in a round band. The bands' mixing, which is left out, would make the polaron heavier. By direction and band, the masses run from about 0.43 to 5.9 or more, so one mass stands for them only roughly. None of these numbers for the holes counts as a value, since in r²SCAN another valley at a point near k = (0.27, 0, 1), or a flat stretch of the band, lies within 0.05 eV of their edge, and the model leaves that out."]}, "run_times": {"this_property": ["Our DFT code, r²SCAN DFPT Γ-point phonons, permittivity and Born charges with their ground state (4 atoms, 196 k-points, 256-point k-mesh for the field's response in a reduced basis, 672-point k-mesh for the sum of the electric susceptibility): 1.9 min on 4 vCPUs (AMD EPYC).", "Our DFT code, r²SCAN single point with band energies, 4 runs (4 atoms, 196 k-points): from 5 s (bands at 56 k-points) to 6 s (bands at 11 k-points) on 4 vCPUs (AMD EPYC), summing to 22 s.", "Together these used 9.3 vCPU-minutes."]}}